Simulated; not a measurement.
{"property": "adsorption energy", "adsorbate": "NbCl5", "adsorbate_name": "niobium pentachloride", "adsorbate_formula": "Cl5Nb", "surface": "TiN(111), with a full layer of NH in the places of the next N", "series": ["Adsorption of the compounds MCl5 on TiN(111), with a full layer of NH in the places of the next N, changing the central atom M"], "definition": "The energy of the slab with one adsorbate, less those of the relaxed clean slab and the free adsorbate, so that a negative one means binding. It has no zero-point, thermal or spin–orbit term.", "method": "Plane-wave PAW DFT, with a dipole correction and Gaussian smearing of 0.2 eV, extrapolated to none. r²SCAN+rVV10 relaxed the slabs at a cutoff of 570 eV with a shifted 2×2 mesh, and their energies are single points with a shifted 3×3 mesh. rev-vdW-DF2 and vdW-DF2 each relaxed the lowest structure and its references again, with no search of its own (so a looser form may be lower in it) and with the slab scaled to its own lattice, at 510 eV (570 for vdW-DF2). The free adsorbate is in a box, at Γ with 0.01 eV of smearing. The DFT code's cutoffs are the middle of a smooth edge, and its single points have its search for lower electronic states. Its runs with the adsorbate are spin-polarised, with a free moment.", "slab": "The slab was cut from the bulk crystal, with 7 atomic layers, of which 4 are Ti. The lowest 3 are held at the bulk's places. A held layer of O covers its back. Its cell has 48 Ti, 48 N, 12 H and 12 O, and one adsorbate on one side, which is 1.08 per nm².", "search": "The learned potential PET-MAD with D3 and another learned potential proposed poses from 208 starts and 48 further moves. DFT took a few steps in 6 trials, and went on to relax 2. The search was for the whole molecule, and didn't look for its reactions, whose products may lie much lower. Starts were put in contact, so a barrier may lie between the gas and a structure here.", "known_errors": "This sort of face wasn't checked against measurements. On others r²SCAN+rVV10 mostly bound small adsorbates too strongly, with mean errors of 23% for atoms, radicals and CO on bare metals, 31% for other molecules there and 41% on bare conducting compounds. Against the RPA on its own structures, on Cu, Ru, Mo and TiN, r²SCAN+rVV10 bound molecules more strongly by 0.42 eV on average (44%, in 38 cases), and atoms and radicals by 0.45 eV (12%, in 17). rev-vdW-DF2 did so by 21% and 13%. In 70 random cases, two searches that were at least as thorough as this one differed by over 0.05 eV in five (by up to 1.2 eV, or about 50%), and in a sixth only one of them found a minimum with the molecule whole. So a lower structure is missed in a few per cent or more. In 25 cases, 1.3 to 2 times the area moved the energy by 0.02 eV on average (1%), and 0.19 at most. On ten metallic faces two more held layers moved CO's and O's energies by 0.06 eV on average (2%), and by 0.13 at most.", "notes": ["The full, ordered layer is an idealised ending."], "adsorption_energy_eV": {"r²SCAN+rVV10": -1.73, "rev-vdW-DF2": -1.34, "vdW-DF2": -1.46}, "agreement": "The 3 functionals agree on the sign. They span 0.39 eV, or 23% of r²SCAN+rVV10's value.", "log10_of_the_desorption_rate_per_s": {"about": "Only an estimate, which takes the binding energy for the barrier. Its prefactor of 1e16 per second is assumed, and could be off by two or three powers of ten. Each 0.1 eV of error in the energy is about another, and r²SCAN+rVV10 mostly binds too strongly, so the true rate is probably higher, and may lie outside the range. A reaction may come first.", "150 °C": {"r²SCAN+rVV10": -5, "range_over_the_functionals": [-5, 0]}, "300 °C": {"r²SCAN+rVV10": 1, "range_over_the_functionals": [1, 4]}}, "in_r²SCAN+rVV10": {"geometry": {"about": "A bond here is a distance within 0.4 Å of the sum of two covalent radii, or 0.3 Å with H.", "binding": "No atom of it is within bonding distance of the surface. It accepts 3 hydrogen bonds.", "hydrogen_bonds_ang": [{"surface N–H···Cl": 2.54}, {"surface N–H···Cl": 2.56}, {"surface N–H···Cl": 2.6}], "height_of_its_lowest_Cl_over_the_outermost_N_ang": 3.05, "its_most_changed_bonds_free_and_adsorbed_ang": {"Nb–Cl": [[2.272, 2.384], [2.272, 2.383], [2.324, 2.385], [2.324, 2.385]]}, "largest_move_in_the_slab_but_for_H_ang": {"N": 0.02}, "shortest_distance_to_its_periodic_images_ang": 5.91}, "parts_of_the_energy_eV": {"straining_the_slab": 0.09, "straining_the_adsorbate": 0.3, "between_its_periodic_images_without_the_slab": -0.01, "joining_the_two_in_those_shapes": -2.11}, "rVV10's_term_within_the_whole_eV": -0.48, "bader_charges_e": {"net_on_the_adsorbate's_atoms": -0.78, "at_its_closest_bonds_before_and_after": {"surface H (which had bonds to 1 N)": [0.35, 0.41], "adsorbate Cl (which had bonds to 1 Nb)": [-0.51, -0.62]}}, "dipole_of_the_free_adsorbate_debye": 0.01, "work_function_clean_and_covered_eV": [2.49, 4.91], "moments_muB": {"free_adsorbate": 0.0, "clean_slab": 0.0, "slab_with_the_adsorbate": 0.91, "of_which_on_the_adsorbate_by_hirshfeld": 0.9}, "vibrations": {"about": "Harmonic and unscaled. The slab is fixed. Modes against the surface are rough, and those under 100 cm⁻¹ aren't listed.", "free_per_cm": [433, 431, 396, 392, 320, 182, 182, 176, 147, 147], "adsorbed_per_cm": [447, 346, 344, 316, 275, 177, 162, 160, 141, 112, 110], "change_of_zero_point_energy_on_adsorption_eV": 0.0}, "structure": {"about": "In Å, from the slab's nearest atom, with z along the outward normal.", "cell_ang": [[10.347, 0.0, 0.0], [-5.174, 8.961, 0.0], [0.0, 0.0, 31.0]], "adsorbate": ["Nb 1.36 0.83 2.77", "Cl 1.36 0.83 5.01", "Cl -0.78 1.59 2.05", "Cl 3.50 0.06 2.06", "Cl 0.60 -1.33 2.08", "Cl 2.13 2.98 2.08"], "nearest_atoms_of_the_slab": ["H 0.00 0.00 0.00", "H 2.75 1.60 0.00", "H 2.64 4.47 0.01", "H 0.10 -2.85 0.02", "H 0.08 3.01 0.02", "H -2.44 1.54 0.01", "H 5.17 0.08 0.02", "H 2.64 -1.37 0.01", "N 0.07 0.07 -1.01", "N 2.67 1.57 -1.01", "N 0.08 3.06 -1.00", "N 2.66 4.55 -1.00", "N 2.66 -1.42 -1.01", "N 0.08 -2.91 -1.00", "N -2.51 1.56 -1.00", "N 5.25 0.07 -1.00", "H 5.20 3.04 0.02", "H -2.48 -1.40 0.02"]}}, "as_the_other_functionals_relaxed_it": {"rev-vdW-DF2": {"lattice_longer_by_percent": 0.1, "binding": "No atom of it is within bonding distance of the surface. It accepts 4 hydrogen bonds.", "distance_from_its_Nb_to_H_ang": 3.23}, "vdW-DF2": {"lattice_longer_by_percent": 2.5, "binding": "No atom of it is within bonding distance of the surface. It accepts 1 hydrogen bond.", "distance_from_its_Cl_to_H_ang": 2.65}}, "orbital_levels_from_the_vacuum_eV": {"about": "An empty level within 1.2 eV of the vacuum is left out.", "r²SCAN+rVV10": {"free_adsorbate": {"highest_filled": -8.13, "lowest_empty": -4.95}}}, "runs_below": "They are those on the slab with its adsorbate, and any that ran out of memory. The references' had like inputs, and are left out with their warnings. The first steps were stopped after six on purpose, which the DFT code can call a failure.", "run_times": ["relaxations with a learned potential, and not DFT (126 atoms): 19 s on one shared H100.", "search for poses with the learned potential PET-MAD-S 1.6.0 and D3 (126 atoms): 1,004 s on 16 vCPUs (AMD EPYC).", "r²SCAN+rVV10 first steps from several poses in the DFT code, 2 runs (126 atoms): 888 to 1,822 s each on 8 vCPUs (Intel Xeon).", "r²SCAN+rVV10 relaxation, 3 runs (126 atoms): 273 to 3,106 s each on 8 vCPUs (Intel Xeon).", "r²SCAN+rVV10 forces at displaced structures, for vibrations, in the DFT code (126 atoms): 3,372 s on 8 vCPUs (AMD EPYC).", "r²SCAN+rVV10 single point (126 atoms): 3,038 s on 16 vCPUs (Intel Xeon).", "run in the DFT code that needed more memory: 766 s on 16 vCPUs (AMD EPYC).", "r²SCAN+rVV10 single point (126 atoms): 669 s on 32 vCPUs (Intel Xeon).", "run in the DFT code that needed more memory, 3 runs: 188 to 739 s each on 8 vCPUs (AMD EPYC, Intel Xeon).", "rev-vdW-DF2 relaxation (126 atoms): 1,503 s on 8 vCPUs (Intel Xeon).", "rev-vdW-DF2 single point (126 atoms): 350 s on 16 vCPUs (AMD EPYC).", "vdW-DF2 relaxation (126 atoms): 440 s on 16 vCPUs (AMD EPYC).", "vdW-DF2 single point (126 atoms): 788 s on 16 vCPUs (Intel Xeon).", "r²SCAN+rVV10 forces at displaced structures, for vibrations, in the DFT code (126 atoms): 2,825 s on 16 vCPUs (AMD EPYC)."]}